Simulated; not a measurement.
{"subject": "A step of wet etching: the Si–O bond of SiF₃–OSi(OH)₃, attacked in water by HF₂⁻, with 3 further water molecules", "context": "The cluster is a free molecule that stands for one site of SiO₂, with no lattice to hold it. The etchant is met in buffered and dilute HF. Clusters and etchants are crossed systematically, so this needn't be a workable etch, and one step's rate isn't a film's etch rate.", "cluster_smiles": "O[Si](O)(O)[O:2][Si:1](F)(F)F", "etchant_smiles": "[F-:3].F", "numbered_atoms": "1 is the centre, 2 leaves it, and 3 or an atom like it attacks. Protons on N, O, S and halogens are free to move, so the names are of the starting forms.", "total_charge": -1, "method": {"search": "A learned potential (OrbMol-v2), with a correction for the solvent that we fitted to DFT, searched at random for the complexes, intermediates and saddles, with protons passing directly or by way of the other molecules. It kept only paths on which the named etchant breaks the named bond, though a water may bind the centre too, and which leave the cluster's other bonds whole. So an attack by another of the molecules, on another bond or on a capping group may be faster. Most of that search ran on a quicker network that we taught to copy the potential, which then refined the lowest. All structures are closed shells, so no path by way of radicals, or of the solid's own electrons and holes, was searched.", "structures_and_vibrations": "B3LYP-D4 in PySCF, in a C-PCM continuum of water with SMD's radii (but at least 2 Å for metals), then converged the lowest candidates, followed each saddle downhill to both its ends by relaxations in short steps, and gave the vibrations, by differences of its forces. Its basis is def2-SVP on H to F, and def2-TZVP on heavier atoms without the main groups' f functions, with diffuse functions on N, chalcogens and halogens. Every structure, vibration and energy here is from DFT or beyond. ", "energies": "Final energies are single points by PySCF, in the def2-TZVPD basis with density fitting, in SMD's continuum of water at 25 °C, with SMD18's radii for Br and I and at least 2 Å for each metal. Elements past Kr have def2's scalar-relativistic core potentials, and there is no other relativity, no spin–orbit coupling and no counterpoise correction. The second continuum is C-PCM, with 1.2 times the van der Waals radii (1.32 Å for H, and at least 2.4 Å for metals) and no surface tensions. The values in a vacuum are on the same structures. There most ions with two or more negative charges don't bind their last electrons, which only the basis holds in. CCSD(T) is a composite estimate of its basis limit in a vacuum, with ωB97M-V's solvation energy added: Hartree–Fock in quadruple zeta, MP2's correlation extrapolated from triple and quadruple zeta (both by PySCF), and Psi4's DLPNO-CCSD(T) less its local MP2 in triple zeta, with its normal cut-offs, but for a tight one on pairs and looser ones on triples. The bases are jun-cc-pV(n+d)Z for H, B to F and Al to Cl, cc-pwCVnZ for the d block, and aug-cc-pwCVnZ less its highest diffuse shell for the heavier p block, with core potentials from Cu on. The d block's outer cores and the heavier p block's d shells are correlated, and other cores are frozen. On 14 small reactions of ours, the local approximation was 0.014 eV (0.6% of their mean size) from canonical CCSD(T) on average, and at most 0.04 eV (3%), and bound every complex a little too weakly.", "charges_and_bond_orders": "Charges, Wiberg's bond orders (both in intrinsic atomic orbitals) and frontier levels are ωB97M-V's in SMD. Atoms are numbered by their lines in that point's own structure, and angles are in degrees.", "free_energies": "A free energy adds to each method's energy the zero-point and thermal terms of a rigid rotor and harmonic oscillator, with Grimme's free-rotor entropy for soft modes, at 1 mol/L. Each state is the lowest arrangement that was found for it, with no symmetry number or entropy of conformers, so values are for one bond. Changes of conformer and of hydrogen bonds, the moves of protons away from an intermediate's centre or within the reactants' and products' complexes, and a metal's uptake of water are all taken to be fast.", "barriers_and_rates": "The barrier is the largest rise in free energy along the path, from the separate reactants, their complex, or any intermediate that is reached before that rise's top. B3LYP-D4, with estimated thermal terms, judges which minima off the path are so reached. But where such a minimum seemed deep enough to raise the barrier, and its way in lay within about 30 kJ/mol of that top, ωB97M-V at 25 °C settles it for all methods. Every method's barrier is along the path that is lowest by ωB97M-V, which needn't be its own lowest. Rates are Eyring's, with no tunnelling or recrossing. The continuum is that of pure water at 25 °C at every temperature, which is a rough stand-in for a hot or concentrated bath, and its own entropy is counted in the energy. Bringing molecules together costs a gas's entropy here, so a barrier from the separate reactants probably grows too fast with temperature, by roughly 15 kJ/mol in 100 K, and these rates give no reliable activation energy."}, "known_errors": "These calculations missed their check against measurements, in every method. On 31 measured rates of molecules in water, ωB97M-V's barriers are 13 kJ/mol (17%) off on average, which is over a hundredfold in rate. It orders 49 of 53 clearly different pairs of molecules' rates rightly, but its differences are about as far off as the measured ones are large. Against 19 etch rates of Si, Ge and their compounds, each taken as one site's barrier, it's 27 kJ/mol (30%) off, and orders only 16 of 21 clear pairs rightly, so it doesn't predict selectivities. Its 22 activation energies are 30 kJ/mol (51%) too low on average. No molecule tested an oxidation, fluoride's attack on Si, or any bond of Si or Ge but Si–O, and nothing tested HfO₂, ZrO₂, a low-k film or any III–V compound but AlN. For Si–O bonds, ωB97M-V's barriers are 13 kJ/mol (19%) too high on average for four methylsiloxanes with H₃O⁺ and OH⁻, but 30 (30%) too low against six etch rates of silica. In our own tests, three new searches in place of the one, with an earlier and less thorough way of following them up, moved 102 barriers by 4 kJ/mol (6%) on average, 13 of them by over 10, and by at most 26. Converging and vibrating the structures again in a triple-zeta basis on every atom moved 21 smaller cases' barriers by 1.2 kJ/mol (1.4%) on average, and by at most 4. The forces leave out the grid's response. Adding it, on a finer grid, moved 34 structures' free energies by 0.3 kJ/mol on average (0.4% of a typical barrier), and by at most 3.", "separate_reactants": {"about": "The zero of every level is the cluster alone at 1 mol/L, and the etchant together with its waters at 1 mol/L, each in the continuum. The etchant's waters are arranged as in a further search, for forms with fewer hydrogen bonds, whose softer vibrations lower the free energy. ", "cluster": {"centre": "Si6", "centre's_charge": 2.16, "centre's_neighbours": [{"atoms": "Si6–O5", "group": "O(Si), which leaves", "length_ang": 1.58, "bond_order": 0.79, "charge": -1.03, "hydrogen_bonds_accepted": 0}, {"atoms": "Si6–F7", "group": "F", "length_ang": 1.584, "bond_order": 0.66, "charge": -0.57, "hydrogen_bonds_accepted": 0, "angle_from_the_leaving_atom": 112}, {"atoms": "Si6–F8", "group": "F", "length_ang": 1.582, "bond_order": 0.67, "charge": -0.57, "hydrogen_bonds_accepted": 0, "angle_from_the_leaving_atom": 111}, {"atoms": "Si6–F9", "group": "F", "length_ang": 1.584, "bond_order": 0.66, "charge": -0.57, "hydrogen_bonds_accepted": 0, "angle_from_the_leaving_atom": 112}], "highest_filled_eV": -11.769, "lowest_empty_eV": 0.443, "imaginary_modes_counted_as_real_per_cm": ["36i"]}, "etchant_with_its_waters": {"molecules": "HF₂⁻ + 3 H₂O", "highest_filled_eV": -11.33, "imaginary_modes_counted_as_real_per_cm": ["52i"]}}, "mechanism": "associative: the centre takes a new group, and the bond breaks afterwards", "lowest_path_found": [{"point": "the reactants' complex", "molecules": "Si₂H₃O₄F₃ + HF₂⁻ + 3 H₂O", "free_energy_at_25_C_kJ_per_mol": {"ωB97M-V": 12.0, "PBE0-D3(BJ)": 6.7, "r²SCAN-D4": -0.8, "LC-ωPBE-D3(BJ)": 15.8, "CCSD(T)": 20.1, "ωB97M-V in C-PCM": 6.4}, "energy_without_thermal_terms_by_ωB97M-V_kJ_per_mol": -64.3, "centre": "Si6", "centre's_charge": 2.13, "centre's_neighbours": [{"atoms": "Si6–O5", "group": "O(Si), which leaves", "length_ang": 1.575, "bond_order": 0.81, "charge": -1.02, "hydrogen_bonds_accepted": 0}, {"atoms": "Si6–F7", "group": "F", "length_ang": 1.584, "bond_order": 0.66, "charge": -0.57, "hydrogen_bonds_accepted": 0, "angle_from_the_leaving_atom": 114}, {"atoms": "Si6–F8", "group": "F", "length_ang": 1.59, "bond_order": 0.65, "charge": -0.57, "hydrogen_bonds_accepted": 0, "angle_from_the_leaving_atom": 111}, {"atoms": "Si6–F9", "group": "F", "length_ang": 1.584, "bond_order": 0.66, "charge": -0.57, "hydrogen_bonds_accepted": 0, "angle_from_the_leaving_atom": 112}], "imaginary_modes_counted_as_real_per_cm": ["11i"]}, {"point": "saddle 1", "what": "Between the two ends of its descents, Si6–F10 forms and H18 moves from F10 to F11.", "unstable_mode_per_cm": "143i", "that_mode_mostly_changes": ["Si6–F10"], "free_energy_at_25_C_kJ_per_mol": {"ωB97M-V": 16.5, "PBE0-D3(BJ)": 17.1, "r²SCAN-D4": 6.7, "LC-ωPBE-D3(BJ)": 25.2, "CCSD(T)": 26.6, "ωB97M-V in C-PCM": 10.7}, "energy_without_thermal_terms_by_ωB97M-V_kJ_per_mol": -65.6, "centre": "Si6", "centre's_charge": 2.09, "centre's_neighbours": [{"atoms": "Si6–O5", "group": "O(Si), which leaves", "length_ang": 1.592, "bond_order": 0.77, "charge": -1.02, "hydrogen_bonds_accepted": 0}, {"atoms": "Si6–F7", "group": "F", "length_ang": 1.594, "bond_order": 0.65, "charge": -0.57, "hydrogen_bonds_accepted": 0, "angle_from_the_leaving_atom": 117}, {"atoms": "Si6–F8", "group": "F", "length_ang": 1.619, "bond_order": 0.6, "charge": -0.6, "hydrogen_bonds_accepted": 0, "angle_from_the_leaving_atom": 103}, {"atoms": "Si6–F9", "group": "F", "length_ang": 1.594, "bond_order": 0.65, "charge": -0.57, "hydrogen_bonds_accepted": 0, "angle_from_the_leaving_atom": 119}, {"atoms": "Si6–F10", "group": "F", "length_ang": 2.298, "bond_order": 0.18, "charge": -0.6, "hydrogen_bonds_accepted": 2, "angle_from_the_leaving_atom": 83}], "other_changing_bonds": [{"atoms": "F10–H18", "length_ang": 1.279, "bond_order": 0.29}, {"atoms": "F11–H18", "length_ang": 1.041, "bond_order": 0.52}], "other_imaginary_modes_counted_as_real_per_cm": ["11i"]}, {"point": "intermediate 1", "what": "an adduct", "molecules": "Si₂H₃O₄F₄⁻ + HF + 3 H₂O", "free_energy_at_25_C_kJ_per_mol": {"ωB97M-V": -25.0, "PBE0-D3(BJ)": -26.3, "r²SCAN-D4": -35.1, "LC-ωPBE-D3(BJ)": -20.0, "CCSD(T)": -15.7, "ωB97M-V in C-PCM": -27.4}, "energy_without_thermal_terms_by_ωB97M-V_kJ_per_mol": -110.2, "centre": "Si6", "centre's_charge": 2.06, "centre's_neighbours": [{"atoms": "Si6–O5", "group": "O(Si), which leaves", "length_ang": 1.637, "bond_order": 0.69, "charge": -1.03, "hydrogen_bonds_accepted": 0}, {"atoms": "Si6–F7", "group": "F", "length_ang": 1.632, "bond_order": 0.6, "charge": -0.6, "hydrogen_bonds_accepted": 0, "angle_from_the_leaving_atom": 121}, {"atoms": "Si6–F8", "group": "F", "length_ang": 1.708, "bond_order": 0.5, "charge": -0.61, "hydrogen_bonds_accepted": 1, "angle_from_the_leaving_atom": 94}, {"atoms": "Si6–F9", "group": "F", "length_ang": 1.63, "bond_order": 0.61, "charge": -0.6, "hydrogen_bonds_accepted": 0, "angle_from_the_leaving_atom": 119}, {"atoms": "Si6–F10", "group": "F", "length_ang": 1.713, "bond_order": 0.49, "charge": -0.61, "hydrogen_bonds_accepted": 1, "angle_from_the_leaving_atom": 91}]}, {"point": "saddle 2", "what": "Between the two ends of its descents, Si6–F11 forms and H21 moves from F11 to O13.", "unstable_mode_per_cm": "40i", "that_mode_mostly_changes": ["Si6–F11"], "free_energy_at_25_C_kJ_per_mol": {"ωB97M-V": -1.4, "PBE0-D3(BJ)": 7.2, "r²SCAN-D4": -6.9, "LC-ωPBE-D3(BJ)": 10.2, "CCSD(T)": 11.7, "ωB97M-V in C-PCM": -3.4}, "energy_without_thermal_terms_by_ωB97M-V_kJ_per_mol": -92.6, "centre": "Si6", "centre's_charge": 2.03, "centre's_neighbours": [{"atoms": "Si6–O5", "group": "O(Si), which leaves", "length_ang": 1.684, "bond_order": 0.63, "charge": -1.03, "hydrogen_bonds_accepted": 0}, {"atoms": "Si6–F7", "group": "F", "length_ang": 1.658, "bond_order": 0.57, "charge": -0.62, "hydrogen_bonds_accepted": 0, "angle_from_the_leaving_atom": 156}, {"atoms": "Si6–F8", "group": "F", "length_ang": 1.691, "bond_order": 0.52, "charge": -0.61, "hydrogen_bonds_accepted": 1, "angle_from_the_leaving_atom": 88}, {"atoms": "Si6–F9", "group": "F", "length_ang": 1.635, "bond_order": 0.58, "charge": -0.61, "hydrogen_bonds_accepted": 0, "angle_from_the_leaving_atom": 104}, {"atoms": "Si6–F10", "group": "F", "length_ang": 1.687, "bond_order": 0.53, "charge": -0.62, "hydrogen_bonds_accepted": 0, "angle_from_the_leaving_atom": 90}, {"atoms": "Si6–F11", "group": "FH", "length_ang": 2.598, "bond_order": 0.09, "charge": -0.55, "hydrogen_bonds_accepted": 0, "angle_from_the_leaving_atom": 81}], "other_changing_bonds": [{"atoms": "F11–H21", "length_ang": 1.016, "bond_order": 0.55}, {"atoms": "O13–H21", "length_ang": 1.412, "bond_order": 0.26}]}, {"point": "intermediate 2", "what": "an adduct", "molecules": "Si₂H₃O₄F₅²⁻ + H₃O⁺ + 2 H₂O", "free_energy_at_25_C_kJ_per_mol": {"ωB97M-V": -23.2, "PBE0-D3(BJ)": -12.7, "r²SCAN-D4": -30.7, "LC-ωPBE-D3(BJ)": -13.0, "CCSD(T)": -4.5, "ωB97M-V in C-PCM": -16.9}, "energy_without_thermal_terms_by_ωB97M-V_kJ_per_mol": -125.6, "centre": "Si6", "centre's_charge": 1.98, "centre's_neighbours": [{"atoms": "Si6–O5", "group": "O(Si), which leaves", "length_ang": 1.74, "bond_order": 0.55, "charge": -1.04, "hydrogen_bonds_accepted": 0}, {"atoms": "Si6–F7", "group": "F", "length_ang": 1.7, "bond_order": 0.52, "charge": -0.65, "hydrogen_bonds_accepted": 0, "angle_from_the_leaving_atom": 177}, {"atoms": "Si6–F8", "group": "F", "length_ang": 1.757, "bond_order": 0.44, "charge": -0.6, "hydrogen_bonds_accepted": 1, "angle_from_the_leaving_atom": 88}, {"atoms": "Si6–F9", "group": "F", "length_ang": 1.711, "bond_order": 0.49, "charge": -0.64, "hydrogen_bonds_accepted": 0, "angle_from_the_leaving_atom": 92}, {"atoms": "Si6–F10", "group": "F", "length_ang": 1.698, "bond_order": 0.51, "charge": -0.66, "hydrogen_bonds_accepted": 0, "angle_from_the_leaving_atom": 92}, {"atoms": "Si6–F11", "group": "F", "length_ang": 1.744, "bond_order": 0.46, "charge": -0.62, "hydrogen_bonds_accepted": 1, "angle_from_the_leaving_atom": 91}]}, {"point": "saddle 3", "what": "Between the two ends of its descents, H18 moves from O13 to O5.", "unstable_mode_per_cm": "554i", "that_mode_mostly_changes": ["O13–H18", "O5–H18"], "free_energy_at_25_C_kJ_per_mol": {"ωB97M-V": -39.0, "PBE0-D3(BJ)": -29.3, "r²SCAN-D4": -48.0, "LC-ωPBE-D3(BJ)": -29.8, "CCSD(T)": -23.5, "ωB97M-V in C-PCM": -34.5}, "energy_without_thermal_terms_by_ωB97M-V_kJ_per_mol": -128.1, "note": "By ωB97M-V, with the thermal terms, it lies under a neighbouring minimum, and so is no barrier from that side.", "centre": "Si6", "centre's_charge": 2.0, "centre's_neighbours": [{"atoms": "Si6–O5", "group": "OH(Si), which leaves", "length_ang": 1.859, "bond_order": 0.42, "charge": -0.92, "hydrogen_bonds_accepted": 0}, {"atoms": "Si6–F7", "group": "F", "length_ang": 1.682, "bond_order": 0.53, "charge": -0.64, "hydrogen_bonds_accepted": 0, "angle_from_the_leaving_atom": 179}, {"atoms": "Si6–F8", "group": "F", "length_ang": 1.713, "bond_order": 0.49, "charge": -0.63, "hydrogen_bonds_accepted": 1, "angle_from_the_leaving_atom": 89}, {"atoms": "Si6–F9", "group": "F", "length_ang": 1.684, "bond_order": 0.52, "charge": -0.65, "hydrogen_bonds_accepted": 0, "angle_from_the_leaving_atom": 88}, {"atoms": "Si6–F10", "group": "F", "length_ang": 1.705, "bond_order": 0.49, "charge": -0.64, "hydrogen_bonds_accepted": 0, "angle_from_the_leaving_atom": 87}, {"atoms": "Si6–F11", "group": "F", "length_ang": 1.714, "bond_order": 0.49, "charge": -0.62, "hydrogen_bonds_accepted": 1, "angle_from_the_leaving_atom": 89}], "other_changing_bonds": [{"atoms": "O5–H18", "length_ang": 1.19, "bond_order": 0.43}, {"atoms": "O13–H18", "length_ang": 1.231, "bond_order": 0.4}]}, {"point": "intermediate 3", "what": "an adduct", "molecules": "Si₂H₄O₄F₅⁻ + 3 H₂O", "free_energy_at_25_C_kJ_per_mol": {"ωB97M-V": -39.7, "PBE0-D3(BJ)": -27.1, "r²SCAN-D4": -44.9, "LC-ωPBE-D3(BJ)": -28.4, "CCSD(T)": -26.2, "ωB97M-V in C-PCM": -39.3}, "energy_without_thermal_terms_by_ωB97M-V_kJ_per_mol": -133.8, "centre": "Si6", "centre's_charge": 2.01, "centre's_neighbours": [{"atoms": "Si6–O5", "group": "OH(Si), which leaves", "length_ang": 1.925, "bond_order": 0.37, "charge": -0.85, "hydrogen_bonds_accepted": 0}, {"atoms": "Si6–F7", "group": "F", "length_ang": 1.67, "bond_order": 0.55, "charge": -0.64, "hydrogen_bonds_accepted": 0, "angle_from_the_leaving_atom": 179}, {"atoms": "Si6–F8", "group": "F", "length_ang": 1.678, "bond_order": 0.53, "charge": -0.64, "hydrogen_bonds_accepted": 0, "angle_from_the_leaving_atom": 87}, {"atoms": "Si6–F9", "group": "F", "length_ang": 1.702, "bond_order": 0.5, "charge": -0.62, "hydrogen_bonds_accepted": 1, "angle_from_the_leaving_atom": 86}, {"atoms": "Si6–F10", "group": "F", "length_ang": 1.686, "bond_order": 0.52, "charge": -0.64, "hydrogen_bonds_accepted": 0, "angle_from_the_leaving_atom": 87}, {"atoms": "Si6–F11", "group": "F", "length_ang": 1.71, "bond_order": 0.49, "charge": -0.62, "hydrogen_bonds_accepted": 1, "angle_from_the_leaving_atom": 88}]}, {"point": "saddle 4", "what": "Between the two ends of its descents, Si6–O5 breaks.", "unstable_mode_per_cm": "44i", "that_mode_mostly_changes": ["O5–Si6"], "free_energy_at_25_C_kJ_per_mol": {"ωB97M-V": -19.4, "PBE0-D3(BJ)": -11.1, "r²SCAN-D4": -23.5, "LC-ωPBE-D3(BJ)": -6.1, "CCSD(T)": -13.1, "ωB97M-V in C-PCM": -22.1}, "energy_without_thermal_terms_by_ωB97M-V_kJ_per_mol": -110.4, "centre": "Si6", "centre's_charge": 2.09, "centre's_neighbours": [{"atoms": "Si6–O5", "group": "OH(Si), which leaves", "length_ang": 3.148, "bond_order": 0.03, "charge": -0.93, "hydrogen_bonds_accepted": 0}, {"atoms": "Si6–F7", "group": "F", "length_ang": 1.646, "bond_order": 0.57, "charge": -0.59, "hydrogen_bonds_accepted": 0, "angle_from_the_leaving_atom": 68}, {"atoms": "Si6–F8", "group": "F", "length_ang": 1.696, "bond_order": 0.51, "charge": -0.61, "hydrogen_bonds_accepted": 1, "angle_from_the_leaving_atom": 82}, {"atoms": "Si6–F9", "group": "F", "length_ang": 1.635, "bond_order": 0.6, "charge": -0.6, "hydrogen_bonds_accepted": 0, "angle_from_the_leaving_atom": 70}, {"atoms": "Si6–F10", "group": "F", "length_ang": 1.666, "bond_order": 0.56, "charge": -0.63, "hydrogen_bonds_accepted": 0, "angle_from_the_leaving_atom": 90}, {"atoms": "Si6–F11", "group": "F", "length_ang": 1.62, "bond_order": 0.6, "charge": -0.6, "hydrogen_bonds_accepted": 0, "angle_from_the_leaving_atom": 175}]}, {"point": "the products' complex", "molecules": "SiH₂OF₅⁻ + SiH₄O₄ + 2 H₂O", "free_energy_at_25_C_kJ_per_mol": {"ωB97M-V": -47.4, "PBE0-D3(BJ)": -35.7, "r²SCAN-D4": -51.0, "LC-ωPBE-D3(BJ)": -35.9, "CCSD(T)": -37.1, "ωB97M-V in C-PCM": -44.4}, "energy_without_thermal_terms_by_ωB97M-V_kJ_per_mol": -143.6, "centre": "Si6", "centre's_charge": 2.01, "centre's_neighbours": [{"atoms": "Si6–O5", "group": "OH(Si), which leaves", "length_ang": 3.901, "bond_order": 0, "charge": -0.91, "hydrogen_bonds_accepted": 1}, {"atoms": "Si6–F7", "group": "F", "length_ang": 1.705, "bond_order": 0.49, "charge": -0.62, "hydrogen_bonds_accepted": 1}, {"atoms": "Si6–F8", "group": "F", "length_ang": 1.683, "bond_order": 0.52, "charge": -0.65, "hydrogen_bonds_accepted": 0}, {"atoms": "Si6–F9", "group": "F", "length_ang": 1.681, "bond_order": 0.52, "charge": -0.65, "hydrogen_bonds_accepted": 0}, {"atoms": "Si6–F10", "group": "F", "length_ang": 1.675, "bond_order": 0.54, "charge": -0.64, "hydrogen_bonds_accepted": 0}, {"atoms": "Si6–F11", "group": "F", "length_ang": 1.721, "bond_order": 0.48, "charge": -0.62, "hydrogen_bonds_accepted": 1}, {"atoms": "Si6–O12", "group": "OH₂", "length_ang": 1.893, "bond_order": 0.4, "charge": -0.7, "hydrogen_bonds_accepted": 0}]}], "barrier": {"at_25_C_kJ_per_mol": {"ωB97M-V": 23.6, "PBE0-D3(BJ)": 33.5, "r²SCAN-D4": 28.2, "LC-ωPBE-D3(BJ)": 30.2, "CCSD(T)": 27.4, "ωB97M-V in C-PCM": 24.0}, "range_over_the_methods_kJ_per_mol": 9.9, "that_range_as_percent_of_ωB97M-V's_barrier": 42, "by_ωB97M-V_it_runs": "from intermediate 1 to saddle 2", "its_parts_by_ωB97M-V_kJ_per_mol": {"energy_in_a_vacuum": 59.2, "the_continuum": -41.5, "zero_point_energy": 1.3, "thermal_enthalpy": -1.8, "minus_T_times_entropy": 6.5}, "the_same_rise_by_the_structures'_B3LYP-D4_kJ_per_mol": 33.8}, "rates": [{"celsius": 25, "barrier_by_ωB97M-V_kJ_per_mol": 23.6, "log10_of_the_rate_per_second_with_1_mol_per_L_of_etchant": {"ωB97M-V": 8.7, "PBE0-D3(BJ)": 6.9, "r²SCAN-D4": 7.9, "LC-ωPBE-D3(BJ)": 7.5, "CCSD(T)": 8.0, "ωB97M-V in C-PCM": 8.6}}, {"celsius": 80, "barrier_by_ωB97M-V_kJ_per_mol": 29.6, "log10_of_the_rate_per_second_with_1_mol_per_L_of_etchant": {"ωB97M-V": 8.5, "PBE0-D3(BJ)": 7.8, "r²SCAN-D4": 8.6, "LC-ωPBE-D3(BJ)": 7.2, "CCSD(T)": 7.0, "ωB97M-V in C-PCM": 9.2}}], "another_path": {"mechanism": "associative: the centre takes a new group, and the bond breaks afterwards", "points": ["the reactants' complex", "saddle 1", "intermediate 1", {"point": "saddle 5", "what": "Between the two ends of its descents, Si6–O14 forms.", "unstable_mode_per_cm": "76i", "that_mode_mostly_changes": ["Si6–O14"], "free_energy_at_25_C_kJ_per_mol": {"ωB97M-V": -4.9, "PBE0-D3(BJ)": 2.4, "r²SCAN-D4": -10.5, "LC-ωPBE-D3(BJ)": 4.8, "CCSD(T)": 7.4, "ωB97M-V in C-PCM": -7.3}, "energy_without_thermal_terms_by_ωB97M-V_kJ_per_mol": -93.9, "centre": "Si6", "centre's_charge": 2.03, "centre's_neighbours": [{"atoms": "Si6–O5", "group": "O(Si), which leaves", "length_ang": 1.693, "bond_order": 0.63, "charge": -1.02, "hydrogen_bonds_accepted": 1}, {"atoms": "Si6–F7", "group": "F", "length_ang": 1.675, "bond_order": 0.54, "charge": -0.63, "hydrogen_bonds_accepted": 0, "angle_from_the_leaving_atom": 89}, {"atoms": "Si6–F8", "group": "F", "length_ang": 1.632, "bond_order": 0.58, "charge": -0.61, "hydrogen_bonds_accepted": 0, "angle_from_the_leaving_atom": 106}, {"atoms": "Si6–F9", "group": "F", "length_ang": 1.655, "bond_order": 0.58, "charge": -0.61, "hydrogen_bonds_accepted": 0, "angle_from_the_leaving_atom": 150}, {"atoms": "Si6–F10", "group": "F", "length_ang": 1.695, "bond_order": 0.52, "charge": -0.62, "hydrogen_bonds_accepted": 0, "angle_from_the_leaving_atom": 90}, {"atoms": "Si6–O14", "group": "OH₂", "length_ang": 2.846, "bond_order": 0.07, "charge": -0.74, "hydrogen_bonds_accepted": 1, "angle_from_the_leaving_atom": 75}]}, {"point": "intermediate 4", "what": "an adduct", "molecules": "Si₂H₅O₅F₄⁻ + F⁻ + H₃O⁺ + H₂O", "free_energy_at_25_C_kJ_per_mol": {"ωB97M-V": -13.5, "PBE0-D3(BJ)": -6.9, "r²SCAN-D4": -25.1, "LC-ωPBE-D3(BJ)": -9.1, "CCSD(T)": 7.3, "ωB97M-V in C-PCM": -6.4}, "energy_without_thermal_terms_by_ωB97M-V_kJ_per_mol": -107.5, "centre": "Si6", "centre's_charge": 1.98, "centre's_neighbours": [{"atoms": "Si6–O5", "group": "O(Si), which leaves", "length_ang": 1.747, "bond_order": 0.54, "charge": -1.02, "hydrogen_bonds_accepted": 1}, {"atoms": "Si6–F7", "group": "F", "length_ang": 1.68, "bond_order": 0.53, "charge": -0.64, "hydrogen_bonds_accepted": 0, "angle_from_the_leaving_atom": 95}, {"atoms": "Si6–F8", "group": "F", "length_ang": 1.692, "bond_order": 0.52, "charge": -0.65, "hydrogen_bonds_accepted": 0, "angle_from_the_leaving_atom": 172}, {"atoms": "Si6–F9", "group": "F", "length_ang": 1.688, "bond_order": 0.51, "charge": -0.65, "hydrogen_bonds_accepted": 0, "angle_from_the_leaving_atom": 90}, {"atoms": "Si6–F11", "group": "F", "length_ang": 1.711, "bond_order": 0.49, "charge": -0.64, "hydrogen_bonds_accepted": 0, "angle_from_the_leaving_atom": 90}, {"atoms": "Si6–O13", "group": "OH₂", "length_ang": 1.936, "bond_order": 0.37, "charge": -0.7, "hydrogen_bonds_accepted": 0, "angle_from_the_leaving_atom": 88}], "imaginary_modes_counted_as_real_per_cm": ["3i"]}, {"point": "saddle 6", "what": "Between the two ends of its descents, H23 moves from O14 to O5.", "unstable_mode_per_cm": "291i", "that_mode_mostly_changes": ["O14–H23", "O5–H23"], "free_energy_at_25_C_kJ_per_mol": {"ωB97M-V": -7.8, "PBE0-D3(BJ)": -3.7, "r²SCAN-D4": -22.9, "LC-ωPBE-D3(BJ)": -4.6, "CCSD(T)": 11.9, "ωB97M-V in C-PCM": -7.0}, "energy_without_thermal_terms_by_ωB97M-V_kJ_per_mol": -99.3, "centre": "Si6", "centre's_charge": 1.99, "centre's_neighbours": [{"atoms": "Si6–O5", "group": "OH(Si), which leaves", "length_ang": 1.833, "bond_order": 0.44, "charge": -0.9, "hydrogen_bonds_accepted": 0}, {"atoms": "Si6–F7", "group": "F", "length_ang": 1.674, "bond_order": 0.54, "charge": -0.63, "hydrogen_bonds_accepted": 0, "angle_from_the_leaving_atom": 92}, {"atoms": "Si6–F8", "group": "F", "length_ang": 1.675, "bond_order": 0.54, "charge": -0.64, "hydrogen_bonds_accepted": 0, "angle_from_the_leaving_atom": 174}, {"atoms": "Si6–F9", "group": "F", "length_ang": 1.679, "bond_order": 0.52, "charge": -0.64, "hydrogen_bonds_accepted": 0, "angle_from_the_leaving_atom": 88}, {"atoms": "Si6–F11", "group": "F", "length_ang": 1.696, "bond_order": 0.5, "charge": -0.63, "hydrogen_bonds_accepted": 0, "angle_from_the_leaving_atom": 88}, {"atoms": "Si6–O13", "group": "OH₂", "length_ang": 1.878, "bond_order": 0.41, "charge": -0.72, "hydrogen_bonds_accepted": 0, "angle_from_the_leaving_atom": 87}], "other_changing_bonds": [{"atoms": "O5–H23", "length_ang": 1.146, "bond_order": 0.47}, {"atoms": "O14–H23", "length_ang": 1.281, "bond_order": 0.35}]}, {"point": "intermediate 5", "what": "an adduct", "molecules": "Si₂H₆O₅F₄ + F⁻ + 2 H₂O", "free_energy_at_25_C_kJ_per_mol": {"ωB97M-V": -12.0, "PBE0-D3(BJ)": -6.0, "r²SCAN-D4": -24.1, "LC-ωPBE-D3(BJ)": -7.7, "CCSD(T)": 6.3, "ωB97M-V in C-PCM": -12.0}, "energy_without_thermal_terms_by_ωB97M-V_kJ_per_mol": -105.3, "centre": "Si6", "centre's_charge": 2.0, "centre's_neighbours": [{"atoms": "Si6–O5", "group": "OH(Si), which leaves", "length_ang": 1.893, "bond_order": 0.39, "charge": -0.86, "hydrogen_bonds_accepted": 0}, {"atoms": "Si6–F7", "group": "F", "length_ang": 1.669, "bond_order": 0.54, "charge": -0.63, "hydrogen_bonds_accepted": 0, "angle_from_the_leaving_atom": 89}, {"atoms": "Si6–F8", "group": "F", "length_ang": 1.668, "bond_order": 0.55, "charge": -0.63, "hydrogen_bonds_accepted": 0, "angle_from_the_leaving_atom": 177}, {"atoms": "Si6–F9", "group": "F", "length_ang": 1.673, "bond_order": 0.53, "charge": -0.64, "hydrogen_bonds_accepted": 0, "angle_from_the_leaving_atom": 87}, {"atoms": "Si6–F11", "group": "F", "length_ang": 1.682, "bond_order": 0.51, "charge": -0.62, "hydrogen_bonds_accepted": 0, "angle_from_the_leaving_atom": 86}, {"atoms": "Si6–O13", "group": "OH₂", "length_ang": 1.86, "bond_order": 0.43, "charge": -0.72, "hydrogen_bonds_accepted": 0, "angle_from_the_leaving_atom": 88}]}, {"point": "saddle 7", "what": "Between the two ends of its descents, Si6–O5 breaks and H22 moves from O13 to F10.", "unstable_mode_per_cm": "50i", "that_mode_mostly_changes": ["O5–Si6"], "free_energy_at_25_C_kJ_per_mol": {"ωB97M-V": -0.2, "PBE0-D3(BJ)": 6.4, "r²SCAN-D4": -6.8, "LC-ωPBE-D3(BJ)": 9.2, "CCSD(T)": 10.6, "ωB97M-V in C-PCM": -2.4}, "energy_without_thermal_terms_by_ωB97M-V_kJ_per_mol": -86.4, "centre": "Si6", "centre's_charge": 2.04, "centre's_neighbours": [{"atoms": "Si6–O5", "group": "OH(Si), which leaves", "length_ang": 2.825, "bond_order": 0.07, "charge": -0.92, "hydrogen_bonds_accepted": 0}, {"atoms": "Si6–F7", "group": "F", "length_ang": 1.653, "bond_order": 0.58, "charge": -0.61, "hydrogen_bonds_accepted": 0, "angle_from_the_leaving_atom": 75}, {"atoms": "Si6–F8", "group": "F", "length_ang": 1.63, "bond_order": 0.59, "charge": -0.61, "hydrogen_bonds_accepted": 0, "angle_from_the_leaving_atom": 177}, {"atoms": "Si6–F9", "group": "F", "length_ang": 1.671, "bond_order": 0.55, "charge": -0.63, "hydrogen_bonds_accepted": 0, "angle_from_the_leaving_atom": 83}, {"atoms": "Si6–F11", "group": "F", "length_ang": 1.69, "bond_order": 0.51, "charge": -0.61, "hydrogen_bonds_accepted": 1, "angle_from_the_leaving_atom": 83}, {"atoms": "Si6–O13", "group": "OH", "length_ang": 1.701, "bond_order": 0.62, "charge": -0.83, "hydrogen_bonds_accepted": 1, "angle_from_the_leaving_atom": 77}], "other_changing_bonds": [{"atoms": "F10–H22", "length_ang": 1.044, "bond_order": 0.51}, {"atoms": "O13–H22", "length_ang": 1.339, "bond_order": 0.3}]}, "the products' complex"], "barrier_at_25_C_kJ_per_mol": {"ωB97M-V": 24.8, "PBE0-D3(BJ)": 32.7, "r²SCAN-D4": 28.3, "LC-ωPBE-D3(BJ)": 29.2, "CCSD(T)": 27.6, "ωB97M-V in C-PCM": 25.0}}, "ways_into_side_wells": [{"from": "the reactants' complex", "to": "an adduct", "point": "saddle 8", "what": "Between the two ends of its descents, Si6–O13 forms and H23 moves from O14 to F11.", "unstable_mode_per_cm": "31, which isn't imaginary", "that_mode_mostly_changes": ["Si6–O13"], "free_energy_at_25_C_kJ_per_mol": {"ωB97M-V": 29.7, "PBE0-D3(BJ)": 23.7, "r²SCAN-D4": 12.0, "LC-ωPBE-D3(BJ)": 32.5, "CCSD(T)": 45.7, "ωB97M-V in C-PCM": 26.8}, "energy_without_thermal_terms_by_ωB97M-V_kJ_per_mol": -55.7, "centre": "Si6", "centre's_charge": 2.09, "centre's_neighbours": [{"atoms": "Si6–O5", "group": "O(Si), which leaves", "length_ang": 1.592, "bond_order": 0.77, "charge": -1.03, "hydrogen_bonds_accepted": 0}, {"atoms": "Si6–F7", "group": "F", "length_ang": 1.594, "bond_order": 0.65, "charge": -0.57, "hydrogen_bonds_accepted": 0, "angle_from_the_leaving_atom": 119}, {"atoms": "Si6–F8", "group": "F", "length_ang": 1.62, "bond_order": 0.61, "charge": -0.59, "hydrogen_bonds_accepted": 0, "angle_from_the_leaving_atom": 104}, {"atoms": "Si6–F9", "group": "F", "length_ang": 1.594, "bond_order": 0.65, "charge": -0.57, "hydrogen_bonds_accepted": 0, "angle_from_the_leaving_atom": 117}, {"atoms": "Si6–O13", "group": "OH₂", "length_ang": 2.38, "bond_order": 0.18, "charge": -0.71, "hydrogen_bonds_accepted": 1, "angle_from_the_leaving_atom": 80}], "other_changing_bonds": [{"atoms": "F11–H23", "length_ang": 1.215, "bond_order": 0.34}, {"atoms": "O14–H23", "length_ang": 1.141, "bond_order": 0.49}]}, {"from": "intermediate 4", "to": "an adduct", "point": "saddle 9", "what": "Between the two ends of its descents, H21 moves from O13 to F10 and H23 moves from O14 to O5.", "unstable_mode_per_cm": "327i", "that_mode_mostly_changes": ["O5–H23", "O14–H23"], "free_energy_at_25_C_kJ_per_mol": {"ωB97M-V": 7.8, "PBE0-D3(BJ)": 11.1, "r²SCAN-D4": -8.6, "LC-ωPBE-D3(BJ)": 10.0, "CCSD(T)": 29.8, "ωB97M-V in C-PCM": 13.1}, "energy_without_thermal_terms_by_ωB97M-V_kJ_per_mol": -82.7, "centre": "Si6", "centre's_charge": 1.98, "centre's_neighbours": [{"atoms": "Si6–O5", "group": "O(Si), which leaves", "length_ang": 1.828, "bond_order": 0.45, "charge": -0.95, "hydrogen_bonds_accepted": 1}, {"atoms": "Si6–F7", "group": "F", "length_ang": 1.684, "bond_order": 0.53, "charge": -0.63, "hydrogen_bonds_accepted": 0, "angle_from_the_leaving_atom": 90}, {"atoms": "Si6–F8", "group": "F", "length_ang": 1.685, "bond_order": 0.53, "charge": -0.64, "hydrogen_bonds_accepted": 0, "angle_from_the_leaving_atom": 178}, {"atoms": "Si6–F9", "group": "F", "length_ang": 1.687, "bond_order": 0.52, "charge": -0.65, "hydrogen_bonds_accepted": 0, "angle_from_the_leaving_atom": 88}, {"atoms": "Si6–F11", "group": "F", "length_ang": 1.706, "bond_order": 0.49, "charge": -0.62, "hydrogen_bonds_accepted": 1, "angle_from_the_leaving_atom": 90}, {"atoms": "Si6–O13", "group": "OH₂", "length_ang": 1.837, "bond_order": 0.45, "charge": -0.74, "hydrogen_bonds_accepted": 0, "angle_from_the_leaving_atom": 88}], "other_changing_bonds": [{"atoms": "O5–H23", "length_ang": 1.29, "bond_order": 0.34}, {"atoms": "F10–H21", "length_ang": 1.262, "bond_order": 0.3}, {"atoms": "O13–H21", "length_ang": 1.108, "bond_order": 0.52}, {"atoms": "O14–H23", "length_ang": 1.143, "bond_order": 0.49}]}, {"from": "intermediate 4", "to": "an adduct", "point": "saddle 10", "what": "Between the two ends of its descents, Si6–F10 breaks, H19 moves from O12 to F10 and H20 moves from F11 to O12.", "unstable_mode_per_cm": "108i", "that_mode_mostly_changes": ["Si6–F10", "O12–H19"], "free_energy_at_25_C_kJ_per_mol": {"ωB97M-V": 26.9, "PBE0-D3(BJ)": 32.6, "r²SCAN-D4": 14.0, "LC-ωPBE-D3(BJ)": 33.0, "CCSD(T)": 46.3, "ωB97M-V in C-PCM": 30.5}, "energy_without_thermal_terms_by_ωB97M-V_kJ_per_mol": -58.7, "centre": "Si6", "centre's_charge": 1.99, "centre's_neighbours": [{"atoms": "Si6–O5", "group": "O(Si), which leaves", "length_ang": 1.663, "bond_order": 0.65, "charge": -1.04, "hydrogen_bonds_accepted": 0}, {"atoms": "Si6–F7", "group": "F", "length_ang": 1.655, "bond_order": 0.57, "charge": -0.62, "hydrogen_bonds_accepted": 0, "angle_from_the_leaving_atom": 100}, {"atoms": "Si6–F8", "group": "F", "length_ang": 1.661, "bond_order": 0.54, "charge": -0.61, "hydrogen_bonds_accepted": 1, "angle_from_the_leaving_atom": 100}, {"atoms": "Si6–F9", "group": "F", "length_ang": 1.66, "bond_order": 0.55, "charge": -0.62, "hydrogen_bonds_accepted": 0, "angle_from_the_leaving_atom": 101}, {"atoms": "Si6–F10", "group": "FH", "length_ang": 2.304, "bond_order": 0.17, "charge": -0.54, "hydrogen_bonds_accepted": 0, "angle_from_the_leaving_atom": 178}, {"atoms": "Si6–O14", "group": "OH₂", "length_ang": 1.822, "bond_order": 0.46, "charge": -0.72, "hydrogen_bonds_accepted": 0, "angle_from_the_leaving_atom": 97}], "other_changing_bonds": [{"atoms": "F10–H19", "length_ang": 1.062, "bond_order": 0.49}, {"atoms": "O12–H19", "length_ang": 1.321, "bond_order": 0.33}]}, {"from": "intermediate 4", "to": "an adduct", "point": "saddle 11", "what": "Between the two ends of its descents, Si6–F10 breaks, H19 moves from O12 to F10, H22 moves from F11 to O12 and H23 moves from O14 to F11.", "unstable_mode_per_cm": "161i", "that_mode_mostly_changes": ["Si6–F10", "O12–H19", "F10–H19"], "free_energy_at_25_C_kJ_per_mol": {"ωB97M-V": 32.3, "PBE0-D3(BJ)": 37.0, "r²SCAN-D4": 18.0, "LC-ωPBE-D3(BJ)": 37.8, "CCSD(T)": 53.9, "ωB97M-V in C-PCM": 32.9}, "energy_without_thermal_terms_by_ωB97M-V_kJ_per_mol": -52.4, "centre": "Si6", "centre's_charge": 1.99, "centre's_neighbours": [{"atoms": "Si6–O5", "group": "O(Si), which leaves", "length_ang": 1.687, "bond_order": 0.61, "charge": -1.03, "hydrogen_bonds_accepted": 0}, {"atoms": "Si6–F7", "group": "F", "length_ang": 1.648, "bond_order": 0.56, "charge": -0.62, "hydrogen_bonds_accepted": 0, "angle_from_the_leaving_atom": 99}, {"atoms": "Si6–F8", "group": "F", "length_ang": 1.68, "bond_order": 0.54, "charge": -0.63, "hydrogen_bonds_accepted": 0, "angle_from_the_leaving_atom": 165}, {"atoms": "Si6–F9", "group": "F", "length_ang": 1.67, "bond_order": 0.55, "charge": -0.62, "hydrogen_bonds_accepted": 0, "angle_from_the_leaving_atom": 92}, {"atoms": "Si6–F10", "group": "FH", "length_ang": 2.37, "bond_order": 0.15, "charge": -0.56, "hydrogen_bonds_accepted": 1, "angle_from_the_leaving_atom": 85}, {"atoms": "Si6–O14", "group": "OH", "length_ang": 1.759, "bond_order": 0.54, "charge": -0.8, "hydrogen_bonds_accepted": 1, "angle_from_the_leaving_atom": 88}], "other_changing_bonds": [{"atoms": "F10–H19", "length_ang": 1.131, "bond_order": 0.42}, {"atoms": "F11–H23", "length_ang": 1.087, "bond_order": 0.46}, {"atoms": "O12–H19", "length_ang": 1.223, "bond_order": 0.41}, {"atoms": "O14–H23", "length_ang": 1.273, "bond_order": 0.36}]}, {"from": "an adduct", "to": "an adduct", "point": "saddle 12", "what": "Between the two ends of its descents, H21 moves from O14 to O13.", "unstable_mode_per_cm": "539i", "that_mode_mostly_changes": ["O14–H21", "O13–H21"], "free_energy_at_25_C_kJ_per_mol": {"ωB97M-V": 8.1, "PBE0-D3(BJ)": 1.3, "r²SCAN-D4": -9.0, "LC-ωPBE-D3(BJ)": 7.0, "CCSD(T)": 24.5, "ωB97M-V in C-PCM": 9.4}, "energy_without_thermal_terms_by_ωB97M-V_kJ_per_mol": -73.6, "centre": "Si6", "centre's_charge": 2.02, "centre's_neighbours": [{"atoms": "Si6–O5", "group": "O(Si), which leaves", "length_ang": 1.65, "bond_order": 0.69, "charge": -1.03, "hydrogen_bonds_accepted": 0}, {"atoms": "Si6–F7", "group": "F", "length_ang": 1.682, "bond_order": 0.53, "charge": -0.64, "hydrogen_bonds_accepted": 0, "angle_from_the_leaving_atom": 93}, {"atoms": "Si6–F8", "group": "F", "length_ang": 1.636, "bond_order": 0.61, "charge": -0.6, "hydrogen_bonds_accepted": 0, "angle_from_the_leaving_atom": 119}, {"atoms": "Si6–F9", "group": "F", "length_ang": 1.717, "bond_order": 0.48, "charge": -0.63, "hydrogen_bonds_accepted": 1, "angle_from_the_leaving_atom": 93}, {"atoms": "Si6–O13", "group": "OH₂", "length_ang": 1.701, "bond_order": 0.61, "charge": -0.79, "hydrogen_bonds_accepted": 0, "angle_from_the_leaving_atom": 118}], "other_changing_bonds": [{"atoms": "O13–H21", "length_ang": 1.206, "bond_order": 0.41}, {"atoms": "O14–H21", "length_ang": 1.209, "bond_order": 0.41}]}], "net_reaction": {"about": "That bond's reaction with the neutral reagent, between separate molecules in the continuum with no explicit water, each at 1 mol/L but for water, which is pure. Against eight measured equilibria, ωB97M-V's net reactions are 28 kJ/mol (109%) too favourable for the four in which HF replaces a borate's OH, and 6 (47%) off on average for the rest. Against the NBS tables (Wagman et al., J. Phys. Chem. Ref. Data 11, Suppl. 2, 1982), ωB97M-V in SMD hydrates a lone HF 14 kJ/mol (43%) too weakly, and a water 4 kJ/mol (16%) too strongly, which by itself makes the side with HF too high.", "smiles": "F + O[Si](O)(O)O[Si](F)(F)F >> F[Si](F)(F)F + O[Si](O)(O)O", "free_energy_at_25_C_kJ_per_mol": {"ωB97M-V": -12.5, "PBE0-D3(BJ)": -11.0, "r²SCAN-D4": -15.7, "LC-ωPBE-D3(BJ)": -8.5, "CCSD(T)": -12.9, "ωB97M-V in C-PCM": -8.7}, "energy_without_thermal_terms_by_ωB97M-V_kJ_per_mol": -4.9}, "other_saddles_or_held_points": {"about": "These are the structures' own B3LYP-D4 energies, with no thermal terms, above the reactants' complex. None is on the paths above.", "list": [{"between": ["the products' complex", "an adduct"], "is_a_saddle": true, "energy_kJ_per_mol": 1.3, "changing_bonds_ang": ["O–Si 2.72"]}]}, "starts_in_the_search": 9141, "doubts": ["Some of these results are doubtful; see the notes after them."], "series": ["Si–OSi(OH)₃, with OH or F on the centre, in which what changes is the number of F groups on the centre", "SiF–OSi(OH)₃, with F or OSi(OH)₃ on the centre, in which what changes is the number of OSi(OH)₃ groups on the centre", "SiF₃ bound to another Si through O, in which what changes is the group that leaves", "SiF₃ bound to a glass's dopant through O, in which what changes is the group that leaves", "MF₃–OM(OH)₃, in which what changes is the element M", "MF₃–OSi(OH)₃, in which what changes is the element M", "SiF₃–OSi(OH)₃ with each etchant"], "structures_ang": {"the separate cluster": ["O -0.281 1.280 1.276", "Si -0.908 -0.029 0.536", "O -2.305 0.234 -0.246", "O -1.263 -1.268 1.523", "O 0.275 -0.456 -0.522", "Si 1.671 -0.263 -1.237", "F 1.926 1.240 -1.670", "F 1.758 -1.148 -2.545", "F 2.882 -0.685 -0.307", "H -0.795 1.749 1.951", "H -2.367 0.950 -0.896", "H -0.592 -1.604 2.136"], "the reactants' complex": ["O -0.101 2.376 -1.024", "Si -0.510 0.817 -0.895", "O -1.426 0.608 0.442", "O -1.220 0.362 -2.275", "O 0.848 -0.115 -0.696", "Si 1.906 -0.919 0.150", "F 1.366 -1.428 1.550", "F 3.167 -0.011 0.487", "F 2.479 -2.168 -0.638", "F -0.465 -3.000 -0.298", "F -2.024 -1.847 0.914", "O -0.872 -2.223 -2.818", "O 1.289 3.221 1.101", "O -0.098 1.514 2.732", "H 0.425 2.766 -0.270", "H -1.713 -0.327 0.659", "H -1.144 -0.600 -2.537", "H -1.227 -2.457 0.303", "H -1.660 -2.676 -3.154", "H -0.724 -2.595 -1.915", "H 2.206 2.912 1.038", "H 0.870 2.650 1.793", "H -0.672 1.178 2.007", "H -0.701 1.960 3.346"], "saddle 1": ["O -0.939 -0.767 -0.769", "Si 0.497 -1.225 -0.131", "O 0.400 -2.506 0.866", "O 1.496 -1.644 -1.332", "O 1.102 0.052 0.713", "Si 1.031 1.477 1.418", "F 1.614 1.592 2.897", "F 2.174 2.318 0.638", "F -0.214 2.428 1.123", "F -0.637 0.486 2.650", "F -0.117 -1.653 3.379", "O 1.792 0.204 -3.248", "O -2.704 0.119 1.015", "O -0.592 1.361 -2.550", "H -1.660 -0.471 -0.140", "H 0.218 -2.330 1.816", "H 1.636 -0.998 -2.080", "H -0.352 -0.681 3.091", "H 0.937 0.689 -3.129", "H 1.753 -0.166 -4.144", "H -3.276 -0.578 1.371", "H -2.040 0.297 1.724", "H -0.841 0.625 -1.945", "H -1.280 1.371 -3.232"], "intermediate 1": ["O -1.631 -2.001 -0.545", "Si -1.355 -0.543 0.122", "O -2.835 0.091 0.335", "O -0.524 -0.654 1.551", "O -0.381 0.342 -0.820", "Si 0.613 1.625 -1.035", "F 1.923 1.838 -0.085", "F -0.271 2.625 0.032", "F 0.306 2.681 -2.238", "F 1.595 0.731 -2.116", "F 0.525 -3.238 -1.527", "O 2.190 -1.205 1.451", "O -2.794 2.681 1.083", "O 2.312 -1.720 -1.163", "H -0.861 -2.502 -0.902", "H -2.894 1.027 0.664", "H -0.948 -1.116 2.290", "H 2.088 -0.863 -1.589", "H 1.335 -2.556 -1.373", "H 1.239 -0.975 1.559", "H -1.882 2.832 0.762", "H -2.749 2.818 2.042", "H 2.673 -0.396 1.681", "H 2.326 -1.524 -0.181"], "saddle 2": ["O -2.964 -1.315 0.859", "Si -1.632 -0.863 0.019", "O -0.927 -2.190 -0.608", "O -2.166 0.052 -1.248", "O -0.562 -0.052 0.922", "Si -0.484 1.402 1.766", "F -0.072 2.989 2.017", "F 1.098 1.002 2.211", "F -1.195 1.055 3.197", "F -1.861 1.956 0.964", "F 0.723 2.150 -0.409", "O 1.553 -1.526 -1.495", "O 0.376 0.758 -2.367", "O 2.712 -0.748 0.816", "H -2.843 -1.776 1.703", "H -0.009 -2.073 -0.961", "H -2.469 0.942 -1.005", "H 0.873 -0.083 -2.192", "H 2.106 -0.138 1.287", "H 2.137 -2.117 -1.993", "H 0.593 1.568 -1.231", "H -0.569 0.512 -2.283", "H 2.048 -1.258 -0.674", "H 3.534 -0.247 0.705"], "intermediate 2": ["O 0.436 -1.338 -1.949", "Si -0.936 -0.924 -1.143", "O -1.675 0.335 -1.930", "O -1.955 -2.213 -1.233", "O -0.671 -0.408 0.340", "Si -0.292 -1.073 1.902", "F 0.141 -1.652 3.441", "F 0.227 0.529 2.401", "F -0.748 -2.648 1.412", "F -1.857 -0.744 2.473", "F 1.344 -1.391 1.390", "O 1.110 2.065 0.559", "O 2.380 0.092 -0.522", "O -0.750 2.760 -1.027", "H 1.235 -0.839 -1.675", "H -1.758 0.292 -2.895", "H -1.839 -2.841 -0.499", "H 1.687 1.393 0.051", "H 0.338 2.357 -0.074", "H 0.704 1.519 1.305", "H 2.154 -0.522 0.221", "H 3.346 0.094 -0.602", "H -1.465 3.224 -0.563", "H -1.156 1.931 -1.382"], "saddle 3": ["O 1.700 0.187 -2.076", "Si 0.111 -0.112 -1.933", "O -0.102 -1.725 -2.140", "O -0.667 0.765 -3.072", "O -0.429 0.368 -0.444", "Si -2.208 0.503 0.079", "F -3.820 0.611 0.543", "F -2.441 1.663 -1.160", "F -1.738 1.710 1.155", "F -2.554 -0.730 -1.045", "F -1.906 -0.688 1.274", "O -0.034 -0.538 3.209", "O 1.236 0.750 1.271", "O 3.266 -0.589 0.043", "H 2.319 -0.161 -1.391", "H -1.001 -2.033 -1.938", "H -1.421 1.270 -2.710", "H 0.382 0.575 0.401", "H -0.322 0.022 3.946", "H -0.817 -0.616 2.620", "H 2.044 0.258 0.978", "H 3.352 -1.539 0.228", "H 0.880 0.286 2.086", "H 4.170 -0.238 0.077"], "intermediate 3": ["O 0.761 -2.238 -1.188", "Si 0.838 -0.648 -1.531", "O 0.733 -0.380 -3.136", "O 2.227 0.062 -1.103", "O -0.405 0.074 -0.671", "Si -2.203 -0.542 -0.369", "F -3.759 -1.079 -0.089", "F -2.713 0.971 -0.885", "F -2.018 0.054 1.214", "F -2.163 -1.118 -1.954", "F -1.529 -2.024 0.157", "O 0.294 -0.546 2.599", "O 0.144 2.373 0.287", "O 2.194 0.973 1.427", "H -0.011 -2.485 -0.636", "H 0.016 -0.816 -3.621", "H 2.336 0.354 -0.159", "H -0.229 1.027 -0.314", "H 0.120 -0.364 3.535", "H -0.546 -0.334 2.137", "H 0.404 3.007 -0.400", "H 0.977 2.135 0.758", "H 1.568 0.404 1.950", "H 2.963 1.139 1.992"], "saddle 4": ["O 0.153 2.482 -0.514", "Si 0.008 0.980 -1.128", "O -1.337 0.302 -0.448", "O -0.143 1.209 -2.740", "O 1.295 0.012 -0.858", "Si 0.276 -2.855 -1.664", "F -0.225 -1.708 -2.734", "F -1.029 -2.397 -0.682", "F 1.190 -2.960 -0.313", "F 1.645 -3.071 -2.589", "F -0.374 -4.294 -2.028", "O -2.065 1.043 2.126", "O 0.386 2.194 2.197", "O 1.875 -0.107 1.778", "H 0.269 2.539 0.466", "H -1.385 -0.676 -0.488", "H -0.191 0.402 -3.276", "H -0.540 1.871 2.345", "H -2.827 1.641 2.092", "H -1.907 0.775 1.191", "H 0.547 2.889 2.853", "H 1.541 -0.134 0.095", "H 1.395 0.702 2.075", "H 1.445 -0.840 2.245"], "the products' complex": ["O 2.997 0.137 1.253", "Si 2.340 0.662 -0.147", "O 2.045 -0.525 -1.234", "O 3.483 1.653 -0.763", "O 0.931 1.422 0.226", "Si -0.674 -1.978 1.266", "F 0.870 -1.491 1.800", "F -1.229 -1.963 2.855", "F -2.229 -2.259 0.693", "F -0.280 -3.605 1.335", "F -0.108 -1.875 -0.356", "O -1.076 -0.131 1.162", "O -0.737 2.163 -1.692", "O -2.839 0.619 -0.703", "H 2.422 -0.495 1.726", "H 1.272 -1.093 -1.019", "H 3.362 2.019 -1.651", "H 0.355 1.741 -0.532", "H -0.304 0.453 0.928", "H -1.793 0.100 0.506", "H -0.473 1.836 -2.566", "H -1.530 1.634 -1.448", "H -3.629 1.089 -0.391", "H -3.173 -0.112 -1.249"], "saddle 5": ["O 0.837 2.540 1.394", "Si 1.264 1.624 0.114", "O 2.158 0.337 0.587", "O 2.124 2.682 -0.798", "O -0.069 1.052 -0.654", "Si -0.313 0.307 -2.155", "F -1.799 -0.237 -1.605", "F -0.903 1.457 -3.151", "F -0.238 -1.042 -3.111", "F 1.315 0.572 -2.542", "F -0.703 1.176 3.179", "O -1.260 -2.525 1.154", "O -1.819 0.137 1.345", "O 0.819 -1.718 -0.506", "H 0.348 2.108 2.127", "H 1.803 -0.525 0.248", "H 2.350 2.358 -1.684", "H -1.214 0.689 2.401", "H -1.960 -3.065 0.752", "H -1.015 -2.992 1.969", "H -1.352 0.464 0.540", "H -1.670 -0.842 1.339", "H 1.187 -2.463 -1.003", "H 0.109 -2.094 0.061"], "intermediate 4": ["O 2.404 1.610 0.249", "Si 0.842 1.487 0.746", "O 0.777 2.178 2.238", "O -0.036 2.364 -0.314", "O 0.381 -0.070 0.761", "Si -0.870 -0.931 1.625", "F -0.005 -1.036 3.061", "F -2.208 -1.748 2.263", "F -0.247 -2.388 1.044", "F -1.377 0.752 -1.892", "F -1.581 0.553 2.094", "O 0.380 -0.408 -3.033", "O -1.933 -0.850 0.009", "O 1.604 -1.510 -1.138", "H 3.086 1.182 0.787", "H -0.046 1.989 2.718", "H -0.574 1.842 -0.962", "H -0.416 0.139 -2.551", "H 0.975 0.230 -3.464", "H 0.923 -0.895 -2.275", "H -1.714 -0.190 -0.721", "H -2.889 -0.806 0.168", "H 1.178 -1.053 -0.360", "H 1.346 -2.442 -1.053"], "saddle 6": ["O 2.243 1.934 0.029", "Si 0.721 1.701 0.575", "O 0.618 2.392 2.050", "O -0.296 2.357 -0.498", "O 0.459 0.054 0.672", "Si -0.798 -0.866 1.639", "F 0.088 -0.721 3.051", "F -2.049 -1.710 2.367", "F 0.005 -2.278 1.212", "F -1.497 0.544 -1.826", "F -1.564 0.620 1.922", "O 0.553 -0.521 -3.058", "O -1.764 -1.012 0.035", "O 1.749 -1.309 -0.866", "H 2.988 1.687 0.598", "H -0.193 2.190 2.544", "H -0.804 1.714 -1.078", "H -0.266 -0.121 -2.660", "H 0.240 -1.218 -3.654", "H 1.331 -1.095 -1.762", "H -1.657 -0.334 -0.753", "H -2.712 -1.177 0.163", "H 1.087 -0.601 -0.029", "H 1.518 -2.233 -0.671"], "intermediate 5": ["O 1.966 2.221 0.456", "Si 0.419 1.759 0.684", "O -0.089 2.420 2.085", "O -0.419 2.231 -0.612", "O 0.381 0.085 0.808", "Si -0.966 -1.007 1.569", "F -0.431 -0.571 3.088", "F -2.184 -1.980 2.162", "F 0.117 -2.277 1.444", "F -1.539 0.318 -1.868", "F -1.965 0.341 1.454", "O 0.649 -0.586 -3.035", "O -1.507 -1.409 -0.165", "O 1.972 -1.043 -0.758", "H 2.598 2.118 1.183", "H -0.956 2.131 2.411", "H -0.898 1.525 -1.143", "H -0.192 -0.203 -2.674", "H 1.050 0.122 -3.561", "H 1.534 -0.917 -1.649", "H -1.069 -2.185 -0.551", "H -1.540 -0.659 -0.903", "H 1.064 -0.431 0.188", "H 2.006 -2.001 -0.613"], "saddle 7": ["O 2.089 3.172 0.230", "Si 0.746 2.235 0.232", "O -0.305 2.858 1.325", "O 0.236 2.346 -1.317", "O 1.000 0.684 0.673", "Si -1.211 -0.787 1.636", "F -0.482 -0.168 2.984", "F -2.471 -1.606 2.267", "F -0.103 -2.038 1.655", "F -1.867 0.689 -1.694", "F -2.005 0.695 1.470", "O 0.050 -2.831 -1.436", "O -1.359 -0.958 -0.049", "O 2.120 -1.015 -1.053", "H 2.563 3.302 1.064", "H -1.032 2.254 1.570", "H -0.537 1.791 -1.559", "H -0.278 -2.975 -2.338", "H 0.190 -3.719 -1.070", "H 2.334 -0.591 -1.898", "H -0.862 -1.696 -0.478", "H -1.671 -0.028 -0.960", "H 1.424 0.067 0.014", "H 1.429 -1.683 -1.268"], "saddle 8": ["O -0.106 -1.747 2.126", "Si -1.163 -0.682 1.502", "O -2.196 -0.214 2.679", "O -2.107 -1.238 0.315", "O -0.306 0.607 0.921", "Si 0.800 1.727 1.159", "F 2.341 1.323 1.100", "F 0.687 2.058 2.740", "F 0.503 3.178 0.570", "F -1.065 -1.513 -1.983", "F 1.867 -2.348 0.590", "O -1.169 1.070 -2.469", "O 1.133 1.327 -1.164", "O 1.365 -1.333 -1.476", "H 0.682 -2.009 1.566", "H -1.838 0.000 3.553", "H -1.714 -1.371 -0.603", "H 0.372 -1.478 -1.697", "H -1.925 1.434 -1.984", "H -1.217 0.087 -2.328", "H 0.268 1.358 -1.670", "H 1.737 1.940 -1.611", "H 1.611 -1.827 -0.477", "H 1.440 -0.347 -1.359"], "saddle 9": ["O 1.159 2.208 -0.675", "Si 0.529 1.724 0.747", "O 1.663 2.191 1.832", "O -0.895 2.446 1.106", "O 0.300 0.096 0.678", "Si -0.862 -1.007 1.559", "F -0.489 -0.224 3.003", "F -1.930 -2.057 2.331", "F 0.397 -2.119 1.718", "F -1.713 -0.507 -2.009", "F -2.133 0.085 1.239", "O 0.555 0.422 -2.696", "O -1.279 -1.777 -0.056", "O 1.769 -0.989 -0.923", "H 0.917 1.705 -1.488", "H 1.424 2.173 2.770", "H -1.635 1.810 1.185", "H -0.380 0.087 -2.528", "H 0.679 0.484 -3.655", "H 1.414 -0.571 -1.778", "H -1.476 -1.169 -0.962", "H -0.716 -2.527 -0.302", "H 1.090 -0.536 -0.122", "H 1.613 -1.947 -0.975"], "saddle 10": ["O -0.910 2.542 -3.206", "Si -1.001 1.603 -1.864", "O -2.476 0.871 -1.938", "O -0.905 2.644 -0.620", "O 0.191 0.505 -1.852", "Si 0.671 -0.833 -0.989", "F 1.999 -1.273 -1.871", "F 1.635 -0.099 0.148", "F -0.235 -2.018 -1.717", "F 1.304 -2.641 0.290", "F -0.348 -0.145 2.540", "O 1.388 -2.050 2.596", "O 0.600 2.164 1.555", "O -0.657 -0.773 0.257", "H -1.070 2.127 -4.066", "H -2.677 0.203 -1.265", "H -0.361 2.441 0.190", "H 1.365 1.762 1.109", "H 1.346 -2.403 1.324", "H 0.724 -1.307 2.705", "H 0.207 1.395 2.033", "H 1.082 -2.777 3.163", "H -0.529 -0.482 1.291", "H -1.342 -1.456 0.187"], "saddle 11": ["O -2.167 0.090 2.157", "Si -1.501 0.636 0.760", "O -0.346 1.665 1.316", "O -2.605 1.411 -0.180", "O -0.883 -0.570 -0.092", "Si -0.212 -1.128 -1.535", "F -1.514 -1.940 -2.135", "F 0.839 -1.538 -2.780", "F -0.477 0.333 -2.299", "F 1.730 0.049 -0.855", "F 1.025 -2.413 1.697", "O 1.902 0.046 1.491", "O 1.070 2.726 -0.719", "O 0.515 -2.433 -0.607", "H -2.829 -0.615 2.103", "H 0.128 2.188 0.614", "H -3.107 2.138 0.219", "H 1.338 1.830 -1.011", "H 1.855 0.035 0.269", "H 1.159 0.653 1.727", "H 0.524 3.075 -1.440", "H 1.605 -0.868 1.751", "H 0.769 -2.426 0.641", "H 1.182 -2.942 -1.091"], "saddle 12": ["O 0.976 2.790 -0.159", "Si -0.260 2.181 -1.056", "O 0.286 1.275 -2.289", "O -1.076 3.377 -1.818", "O -1.250 1.343 -0.070", "Si -1.280 0.510 1.354", "F -2.575 -0.447 0.866", "F -2.187 1.072 2.594", "F 0.044 1.394 1.998", "F 0.278 -2.725 -1.941", "F 1.656 -0.867 -1.645", "O -0.998 -3.154 0.431", "O -0.304 -0.876 1.498", "O 2.018 -0.768 0.861", "H 0.955 2.496 0.771", "H 0.821 0.469 -2.073", "H -1.480 4.074 -1.280", "H 0.892 -1.904 -1.822", "H -0.573 -3.896 0.887", "H -0.647 -1.755 1.129", "H 0.871 -0.799 1.242", "H -0.547 -3.093 -0.441", "H 1.957 -0.776 -0.150", "H 2.422 0.079 1.113"]}, "notes_on_the_results": {"doubts": ["For saddle 8: the surface is so flat that the vibrations don't confirm it as a saddle."]}, "run_times": ["search by a learned potential (OrbMol-v2) plus a model of solvation (24 atoms): 663 s on 32 vCPUs (AMD EPYC).", "convergence of saddles, with the descents to their ends, by B3LYP-D4 in C-PCM water, in PySCF, 13 runs (24 atoms): 312 to 786 s each on 8 vCPUs (AMD EPYC).", "relaxation of the lowest candidates by B3LYP-D4 in C-PCM water, in PySCF, 9 runs (24 atoms): 325 to 554 s each on 8 vCPUs (AMD EPYC).", "vibrations by B3LYP-D4 in C-PCM water, in PySCF, 20 runs (12 to 24 atoms): 113 to 1,249 s each on 16 vCPUs (AMD EPYC, Intel Xeon).", "def2-TZVPD single points in PySCF, in four functionals in SMD water, and in ωB97M-V also in C-PCM and a vacuum, 21 runs (24 atoms): 410 to 755 s each on 8 vCPUs (AMD EPYC, Intel Xeon).", "search by a learned potential (OrbMol-v2) plus a model of solvation, 3 runs (12 atoms): 83 to 333 s each on 16 vCPUs (AMD EPYC, Intel Xeon).", "relaxation of the lowest candidates by B3LYP-D4 in C-PCM water, in PySCF, 8 runs (2 to 12 atoms): 12 to 435 s each on 4 vCPUs (AMD EPYC, Intel Xeon).", "vibrations by B3LYP-D4 in C-PCM water, in PySCF, 6 runs (2 to 12 atoms): 7 to 189 s each on 4 vCPUs (AMD EPYC, Intel Xeon).", "def2-TZVPD single points in PySCF, in four functionals in SMD water, and in ωB97M-V also in C-PCM and a vacuum, 6 runs (2 to 12 atoms): 11 to 238 s each on 4 vCPUs (AMD EPYC, Intel Xeon).", "search by a learned potential (OrbMol-v2) plus a model of solvation, 3 runs (2 to 9 atoms): 11 to 208 s each on 4 vCPUs (AMD EPYC, Intel Xeon)."]}